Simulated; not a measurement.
{"formula": "Rb3La2PmSe6", "space_group": "C2/m", "property": "relaxed structure and formation energy", "method": {"name": "r²SCAN+rVV10", "program": "our DFT code"}, "notes": ["A learned potential took the relaxation's first steps, and DFT finished it. No distortion of lower symmetry was looked for, except any that an order of spins or orbitals brings, so the crystal may be unstable against one.", "The hull is built from a list of measured and predicted phases of these elements, in the same method. Most of those were relaxed by a learned potential and then loosely by DFT, which in a few left the potential's cell as it was.", "The density takes Pm's mass number as 145.", "A label such as Rb1 counts that element's sites, in the structure's order.", "The formation energy is relative to bcc Rb, double hcp La, double hcp Pm and trigonal Se.", "Our list of phases has no other structure of this formula, so none was compared.", "Pm is calculated as trivalent, with its 4f electrons held in the core, so their moment and levels are left out. Its PAW file is pslibrary's, regenerated with an added f projector that was set by agreement with VASP.", "Holding 4f in the core leaves false steps in formation energy from one lanthanide to the next. The energy above the hull mostly cancels these steps. A frozen 4f shell overstates the lanthanides' contraction. In our r²SCAN tests against measured cells, insulators' volumes were typically 2% too large with Pr or Nd and 1 to 2% too small with Dy to Tm, against 0.5% too large with Y, La or Lu.", "Promethium has no stable isotope, so this crystal is radioactive.", "The gap in r²SCAN+rVV10 is usually too narrow, but the 4f levels that are left out, above all Pr's and Tb's, can really lie inside a wide gap, and make the real one narrower still."], "values": {"formation_energy_eV_per_atom": -2.067, "energy_above_hull_meV_per_atom": 1, "band_gap_eV": 2.45, "gap_is_direct": false, "least_direct_gap_eV": 2.7, "density_g_per_cm3": 4.83, "volume_Å3_per_atom": 33.0, "magnetic_order_without_4f_moments": "none", "dimensions_of_bonding": 3, "is_polar": false, "nearest_neighbours_Å": {"Pm–Se": 2.97, "La–Se": 3.02, "Rb–Se": 3.43}, "neighbours": {"Rb1": "6 Se (4 at 3.43 and 2 at 3.48 Å) [RbSe₆ octahedron, angles 78 to 102°]", "Rb2": "6 Se (2 at 3.43, 2 at 3.44 and 2 at 3.47 Å) [RbSe₆ octahedron, angles 78 to 101°]", "La": "6 Se at 3.02 Å [LaSe₆ octahedron, angles 85 to 94°]", "Pm": "6 Se at 2.97 Å [PmSe₆ octahedron, angles 87 to 93°]", "Se1": "1 Pm at 2.97 Å, 2 La at 3.02 Å and 3 Rb (2 at 3.44 and 1 at 3.48 Å)", "Se2": "1 Pm at 2.97 Å, 2 La at 3.02 Å and 3 Rb (2 at 3.43 and 1 at 3.47 Å)"}, "lowest_mixture_of_other_formulas": [{"formula": "RbLaSe2", "space_group": "R-3m", "share_of_atoms": 0.667, "formation_energy_eV_per_atom": -2.088, "structure_is_from": "the Materials Project"}, {"formula": "RbPmSe2", "space_group": "R-3m", "share_of_atoms": 0.333, "formation_energy_eV_per_atom": -2.03, "structure_is_by_analogy": true}], "energy_above_that_mixture_meV_per_atom": 1}, "structure": {"cell": {"a": 7.612, "b": 13.185, "c": 8.289, "beta": 107.83}, "sites": [["Rb", "2a", 0, 0, 0], ["Rb", "4g", 0, 0.3325, 0], ["La", "4h", 0, 0.1665, 0.5], ["Pm", "2d", 0, 0.5, 0.5], ["Se", "4i", 0.2405, 0, 0.7042], ["Se", "8j", 0.2317, 0.3362, 0.7039]], "relaxed_in": "r²SCAN+rVV10", "before_relaxation": {"source": "a calculated one from the Alexandria database", "space_group": "C2/m", "cell": {"a": 7.673, "b": 13.29, "c": 8.401, "beta": 107.73}, "sites": [["Rb", "2a", 0, 0, 0], ["Rb", "4g", 0, 0.3328, 0], ["La", "4h", 0, 0.1666, 0.5], ["Pm", "2d", 0, 0.5, 0.5], ["Se", "4i", 0.2389, 0, 0.701], ["Se", "8j", 0.231, 0.3359, 0.7009]]}}, "notes_on_the_results": {"notes": ["Through its 6 Se, La shares edges with 3 La and 3 Pm. Through its 6 Se, Pm shares edges with 6 La. That count leaves out Rb.", "No moments survive from a start with parallel spins.", "The band gap is indirect, from Γ to the zone-boundary point k = (0, 1, 0). The least direct gap lies at a point near k = (0.5, 0.39, −0.47). Here k is in the reciprocal axes of the conventional cell."], "on_the_method": {"known_error": "On compounds with a large volume per atom in our tests, it missed measured formation enthalpies by 0.06 eV per atom and volumes by 1.7% on average. Its competing phases and elements may have used any of our builds. Put on one zero, their energies agreed within 0.13 meV per atom in nine of ten, but about one magnetic run in fifty ended in another state."}}, "run_times": {"relaxation_and_ground_state": ["The learned potential PET-OMat, first guess at the structure, which DFT may not use (12 atoms): 13 s on 4 vCPUs (AMD EPYC).", "Our DFT code, r²SCAN+rVV10 single point (12 atoms, 3×3×3 k-mesh, spin-polarised): 26 s on 4 vCPUs (Intel Xeon).", "Our DFT code, r²SCAN+rVV10 single point (12 atoms, 100 k-points): 11 s on 16 vCPUs (Intel Xeon).", "Our DFT code, r²SCAN+rVV10 relaxation (12 atoms, 3×3×3 k-mesh, 5 steps): 10 s on 16 vCPUs (Intel Xeon).", "Our DFT code, r²SCAN+rVV10 single point with band energies, 3 runs (12 atoms, 3×3×3 k-mesh): from 13 s (bands at 51 k-points) to 38 s (bands at 36 k-points) on 16 vCPUs (Intel Xeon), summing to 66 s.", "Together these used 26 vCPU-minutes."]}}